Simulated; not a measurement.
{"formula": "CaBiO(CO3)F", "space_group": "Pcca", "property": "point defect", "of": {"defect": "F on O's site", "site": ["O", "4d", 0.25, 0, 0.0027]}, "method": {"name": "DD-RSH-CAM supercell at one k-point, with the atoms held where r²SCAN left them after a search in PBEsol, and corrected for its size", "program": "VASP 6.6.1, with our DFT code for the band gap and the permittivities, and pydefect 0.10.1 for the correction"}, "notes": ["Only the nearest neighbours are listed, so longer bonds may be left out.", "In our tests on nine oxides of Zn, Cd or main-group metals, DD-RSH-CAM's gap was always wider than the measured one, by 0.7 eV on average. So this gap may be too wide, and levels may lie nearer one edge or both than is given.", "The remaining notes are on the crystal's structure and ground state.", "With spin–orbit coupling a gap in r²SCAN is usually too narrow, so it needn't be nearer the real one than the gap without."], "caution": "Some of these results are doubtful; see the notes after them.", "structure": {"cell": {"a": 5.354, "b": 13.591, "c": 5.359}, "sites": [["Ca", "4c", 0, 0.4006, 0.25], ["Bi", "4c", 0, 0.0945, 0.25], ["C", "4c", 0, 0.7439, 0.25], ["O", "4c", 0, 0.8406, 0.25], ["O", "4d", 0.25, 0, 0.0027], ["O", "8f", 0.1482, 0.3007, 0.8973], ["F", "4e", 0.25, 0.5, 0.0125]], "relaxed_in": "r²SCAN", "starting_structure": "a measured one from the Crystallography Open Database"}, "values": {"host_band_gap_eV": 5.59, "stable_charges": [1, -1], "transition_levels": [{"charges": "+1/-1", "above_valence_band_eV": 4.74, "below_conduction_band_eV": 0.85}]}, "ground_state": {"method": "r²SCAN", "program": "our DFT code", "energy_above_hull_meV_per_atom": 0, "magnetic_order": "none"}, "notes_on_the_results": {"notes": ["The perfect crystal gains by a distortion that a defect or a carrier set off in another calculation, so it is probably unstable at 0 K, and these numbers are for the undistorted form.", "Charges from +1 to −1 were calculated, in a supercell of 128 atoms whose images lie 10.7 Å apart. There, at one mean-value k-point, away from Γ, VASP relaxed 13 defect structures with PBEsol, and then, with r²SCAN, the best at each charge that the defect held. A relaxation stops, often at its first step in the second functional, once it is predicted to gain under 4 meV more in the first or 8 meV in the second, and that gain is counted. One that runs out of steps may have up to 50 meV left. The size correction (after Kumagai and Oba) uses a static permittivity taken as 11 to over 200 by axis. In our DFT code's perturbation theory with r²SCAN a polar vibration is imaginary, at 50i cm⁻¹, so the crystal has no static permittivity of its own, and that vibration is taken as real and very soft. Of two sites it is on the one that is lowest at a charge of +1, by 0.97 eV in PBEsol. Its other charges were started only there, and on another site its levels may differ.", "VASP then ran DD-RSH-CAM on two of the defect's structures and on the perfect cell, with the atoms held. Those are the states that were stable in r²SCAN or might become so, and the hybrid hasn't tested any other charge. The valence-band top is the perfect cell's highest level, moved by r²SCAN's step from its k-point to the true top, and the gap of 5.6 eV is DD-RSH-CAM's by our DFT code. These values leave out spin–orbit coupling, which narrows the ground state's gap by 0.42 eV. DD-RSH-CAM's share of exact exchange falls from 100% at short range to 27% at long range, which is the inverse of the crystal's electronic permittivity, and is half way between at 0.3 Å.", "As the Fermi level rises through the gap, the defect's charge goes from +1 to −1. (+1/−1) lies 4.74 eV above the valence-band top and 0.85 eV below the conduction-band bottom. It takes more than one electron at once (negative U), and there the charge 0 lies 0.85 eV higher by a hydrogen-like estimate.", "Counting from the valence-band top, the study from r²SCAN's energies, in HSE06's gap of 4.0 eV, has (+1/−1) at 3.82 eV. That puts (+1/−1) 0.22 eV below HSE06's conduction-band bottom.", "At a charge of +1, it has 4 Bi at 2.40 to 2.48 Å and 6 O at 2.62 to 2.91 Å, where O had 4 Bi at 2.29 Å and 6 O at 2.68 to 2.88 Å. At a charge of −1, it has 2 Bi at 2.24 Å and 6 O at 2.58 to 2.88 Å, where O had 4 Bi at 2.29 Å and 4 O at 2.68 Å (of which 2 Bi are now 2.73 to 2.94 Å away), and lies 1.1 Å off the site.", "It didn't settle on every site, so a lower one may have been missed. At a charge of −1 the extra electrons spread widely from each of the search's usual starting structures that settled in PBEsol, whose conduction band lies too low. So four distorted starting structures were relaxed again at a k-point where that band lies 0.66 eV higher. The lowest structure that kept those electrons localised was relaxed in r²SCAN at the usual k-point, and kept them there too.", "The remaining notes are on the crystal's structure and ground state.", "Without spin–orbit coupling, a wide gap in r²SCAN of an oxide of Bi is typically within about 10% of the measured edge of absorption."], "on_the_method": {"known_error": "This sort of defect wasn't checked systematically, but donors' levels deeper than 0.1 eV were 0.4 eV from measured ones on average, and anion vacancies' 0.2 eV."}}, "run_times": {"this_property": ["Our DFT code, r²SCAN DFPT permittivity and Born charges with their ground state (32 atoms, 36 k-points, further k-points of its own for the field's response): 50 s on 16 vCPUs (AMD EPYC).", "Our DFT code, RPA@r²SCAN dielectric matrix at one q-point with its ground state (32 atoms, 2 k-points, 1,627 empty bands, 150 eV screening cutoff): 75 s on 16 vCPUs (Intel Xeon).", "Our DFT code, DD-RSH-CAM single point (32 atoms, 36 k-points): 5.8 min on 16 vCPUs (AMD EPYC).", "Our DFT code, DD-RSH-CAM's screened stand-in single point with band energies (32 atoms, 36 k-points, bands at 1 k-point): 4.8 min on 16 vCPUs (AMD EPYC).", "Our DFT code, r²SCAN single point (32 atoms, 36 k-points): 18 s on 4 vCPUs (AMD EPYC).", "Our DFT code, r²SCAN single point (32 atoms, 100 k-points): 11 s on 16 vCPUs (AMD EPYC).", "Our DFT code, HSE06 single point with band energies (32 atoms, 36 k-points, bands at 1 k-point): 4.5 min on 16 vCPUs (AMD EPYC).", "Our DFT code, r²SCAN single point with band energies (32 atoms, 64 k-points, bands at 4 k-points): 11 s on 16 vCPUs (AMD EPYC).", "Our DFT code, r²SCAN DFPT Γ-point phonons, permittivity and Born charges with their ground state (32 atoms, 36 k-points, further k-points of its own for the field's response): 2.8 min on 16 vCPUs (AMD EPYC).", "pydefect, finite-size charge corrections, 14 runs: 4 to 7 s each on 4 vCPUs, summing to 74 s.", "Its runs, timed or not, include those on the perfect crystal, and the semilocal search for the defect's structures."]}}